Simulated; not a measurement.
{"formula": "C3H9ClN4O7", "space_group": "P-1", "property": "relaxed structure and formation energy", "method": {"name": "r²SCAN+rVV10", "program": "dft", "known_error": "On molecular and organic crystals with hydrogen in our tests, none with a Hubbard U, it put 14 formation energies 0.1 eV per atom below their measured enthalpies, and made volumes 5% too small, on average. Its competing phases and elements may have used any of our builds. Put on one zero, their energies agreed within 0.13 meV per atom in nine of ten, but about one magnetic run in fifty ended in another state."}, "notes": ["The hull is built from a list of measured and predicted phases of these elements, in the same method. Most of those were relaxed by a learned potential and then loosely by DFT, which in a few left the potential's cell as it was.", "The formation energy leaves out zero-point energy, which matters with so much hydrogen, and in our tests those of compounds rich in N–H bonds lay 0.06 to 0.19 eV per atom below their measured enthalpies.", "The cohesive energy is relative to free atoms, and not to free molecules.", "An organic compound can lie far above the hull and still keep, since its bonds change only over high barriers.", "The groups are judged by their atoms' distances, and leave out bonds to metals.", "A label such as C1 counts that element's sites, in the structure's order.", "The formation energy is relative to graphite, H₂ molecules, O₂ molecules, N₂ molecules and Cl₂ molecules.", "Our list of phases has no other structure of this formula, so none was compared.", "In a crystal of molecules, the gap in r²SCAN+rVV10 was typically 35 to 45% narrower than by G₀W₀ in our tests."], "structure": {"cell": {"a": 6.663, "b": 7.787, "c": 9.886, "alpha": 89.37, "beta": 99.66, "gamma": 114.94}, "sites": [["C", "2i", 0.1588, 0.3483, 0.2626], ["C", "2i", 0.2094, 0.5395, 0.1995], ["C", "2i", 0.3217, 0.7108, 0.2993], ["H", "2i", 0.0251, 0.2014, 0.0709], ["H", "2i", 0.0652, 0.935, 0.8033], ["H", "2i", 0.0522, 0.5439, 0.1494], ["H", "2i", 0.1014, 0.3413, 0.3604], ["H", "2i", 0.17, 0.7744, 0.8481], ["H", "2i", 0.3044, 0.3161, 0.2769], ["H", "2i", 0.3149, 0.5602, 0.1216], ["H", "2i", 0.3187, 0.5483, 0.8506], ["H", "2i", 0.4963, 0.7356, 0.9257], ["O", "2i", 0.0011, 0.6204, 0.3947], ["O", "2i", 0.2672, 0.9902, 0.2969], ["O", "2i", 0.2974, 0.0753, 0.6366], ["O", "2i", 0.3215, 0.7456, 0.5359], ["O", "2i", 0.357, 0.9051, 0.1157], ["O", "2i", 0.3678, 0.6854, 0.8504], ["O", "2i", 0.4001, 0.3738, 0.5989], ["N", "2i", 0.026, 0.8004, 0.835], ["N", "2i", 0.2046, 0.6902, 0.4236], ["N", "2i", 0.3146, 0.8873, 0.2309], ["N", "2i", 0.4327, 0.2397, 0.6407], ["Cl", "2i", 0.2166, 0.2536, 0.911]], "relaxed_in": "r²SCAN+rVV10", "before_relaxation": {"source": "a measured one from the Crystallography Open Database", "space_group": "P-1", "cell": {"a": 6.743, "b": 7.805, "c": 10.066, "alpha": 90.39, "beta": 98.8, "gamma": 114.14}, "sites": [["C", "2i", 0.151, 0.3469, 0.2623], ["C", "2i", 0.2018, 0.5375, 0.2027], ["C", "2i", 0.3164, 0.7082, 0.3018], ["H", "2i", 0.024, 0.204, 0.088], ["H", "2i", 0.058, 0.914, 0.8078], ["H", "2i", 0.066, 0.546, 0.1628], ["H", "2i", 0.102, 0.347, 0.3463], ["H", "2i", 0.147, 0.779, 0.8452], ["H", "2i", 0.277, 0.317, 0.2769], ["H", "2i", 0.293, 0.554, 0.1341], ["H", "2i", 0.326, 0.57, 0.86], ["H", "2i", 0.476, 0.735, 0.917], ["O", "2i", 0.0051, 0.6294, 0.3997], ["O", "2i", 0.2678, 0.9897, 0.303], ["O", "2i", 0.309, 0.0841, 0.638], ["O", "2i", 0.3222, 0.7422, 0.5353], ["O", "2i", 0.3544, 0.9002, 0.1228], ["O", "2i", 0.3674, 0.6838, 0.8574], ["O", "2i", 0.4112, 0.3834, 0.6074], ["N", "2i", 0.0263, 0.8002, 0.8358], ["N", "2i", 0.2056, 0.692, 0.4249], ["N", "2i", 0.3123, 0.8841, 0.2368], ["N", "2i", 0.4432, 0.2473, 0.6438], ["Cl", "2i", 0.2118, 0.2507, 0.9124]]}}, "values": {"formation_energy_eV_per_atom": -0.379, "energy_above_hull_meV_per_atom": 550, "cohesive_energy_eV_per_atom": 3.9, "band_gap_eV": 2.74, "gap_is_direct": false, "least_direct_gap_eV": 2.76, "density_g_per_cm3": 1.8, "volume_Å3_per_atom": 9.53, "magnetic_order": "none", "covalent_groups_of_non_metals_per_formula_unit": {"C3H7N4O6": 1, "H2O": 1}, "dimensions_of_bonding": 0, "is_polar": false, "nearest_neighbours_Å": {"H–O": 0.97, "H–N": 1.03, "C–H": 1.09, "O–N": 1.21, "C–C": 1.5, "H–Cl": 2.13}, "neighbours": {"C1": "2 H at 1.09 Å (109° apart), 1 N at 1.49 Å and 1 C at 1.53 Å (N–C–C 107°)", "C2": "2 H at 1.09 and 1.10 Å (108° apart) and 2 C at 1.50 and 1.53 Å (C–C–C 116°)", "C3": "1 C at 1.50 Å and 3 N (1 at 1.52, 1 at 1.53 and 1 at 1.54 Å)", "H1": "1 N at 1.04 Å, facing 1 Cl at 2.13 Å (N–H···Cl 164°)", "H2": "1 N at 1.03 Å, facing 1 O at 2.39 Å (N–H···O 125°)", "H3, H4, H6 and H7": "1 C at 1.09 to 1.10 Å", "H5": "1 N at 1.05 Å, facing 1 O at 1.73 Å (N–H···O 168°)", "H8": "1 O at 0.98 Å, facing 1 Cl at 2.21 Å (O–H···Cl 165°)", "H9": "1 O at 0.97 Å, facing 1 Cl at 2.26 Å (O–H···Cl 160°)", "O1, O2, O3, O4, O5 and O7": "1 N at 1.21 Å", "O6": "2 H at 0.97 and 0.98 Å (104° apart)", "N1": "3 H (1 at 1.03, 1 at 1.04 and 1 at 1.05 Å) and 1 C at 1.49 Å", "N2, N3 and N4": "2 O at 1.21 Å (128° apart) and 1 C at 1.52 to 1.54 Å", "Cl": "1 H at 2.13 Å"}, "lowest_mixture_of_other_formulas": [{"formula": "NH4HCO3", "space_group": "Pccn", "share_of_atoms": 0.417, "formation_energy_eV_per_atom": -0.965, "structure_is_from": "the Materials Project"}, {"formula": "CO2", "space_group": "Pa-3", "share_of_atoms": 0.25, "formation_energy_eV_per_atom": -1.384, "structure_is_from": "the Materials Project"}, {"formula": "NH4Cl", "space_group": "P-43m", "share_of_atoms": 0.25, "formation_energy_eV_per_atom": -0.706, "structure_is_from": "the Materials Project"}, {"formula": "N2", "space_group": "P4_2/mnm", "share_of_atoms": 0.083, "formation_energy_eV_per_atom": -0.047, "structure_is_from": "the Materials Project"}], "energy_above_that_mixture_meV_per_atom": 550}, "measured": ["Measured at 100 K: a = 6.743 Å, b = 7.805 Å, c = 10.066 Å, α = 90.39°, β = 98.80° and γ = 114.14° (Axthammer et al., Dalton transactions, 2016; COD 7041101). The relaxed volume is 4.0% smaller. In the measured cell, the relaxed fractional coordinates put every atom but H within 0.11 Å of its measured place, and every H within 0.20 Å. A measured place of H is often rough, above all where it was found with X-rays, which hardly see H and put it too near the atom that it is bonded to.", "Measured: volume 9.92 Å³/atom (100 K, diffraction)."], "notes_on_the_results": {"notes": ["DFT reaches this structure both by itself and after a learned potential has taken the relaxation's first steps. No distortion of lower symmetry was looked for, except any that an order of spins or orbitals brings, so the crystal may be unstable against one.", "The strongest bonds, judged by their lengths, form separate C₃H₇O₆N₄ and H₂O groups and single Cl atoms, and the shortest contact between those is H–O at 1.73 Å. Between atoms other than H it is O–O at 2.70 Å.", "The relaxed crystal is itself among the listed phases, and the Materials Project or the COD lists a sample in its space group.", "No moments survive from a start with parallel spins.", "The band gap is indirect, from the zone-boundary point k = (0.5, −0.5, 0) to a point near k = (0.24, 0.29, 0.34). The least direct gap lies at a point near k = (0.24, 0.29, 0.34). Here k is in the reciprocal axes of the conventional cell."]}, "run_times": {"relaxation_and_ground_state": ["The learned potential PET-MAD, first guess at the structure, which DFT may not use (48 atoms): 37 s on 4 vCPUs (AMD EPYC).", "r²SCAN+rVV10 single point, 2 runs (48 atoms, 24 k-points, spin-polarised): 12 to 13 s each on 16 vCPUs (AMD EPYC).", "r²SCAN+rVV10 relaxation, 4 runs (48 atoms): from 16 s (18 k-points, 6 steps) to 26 s (24 k-points, 11 steps) on 16 vCPUs (AMD EPYC), summing to 82 s.", "r²SCAN+rVV10 single point with band energies, 2 runs (48 atoms, 24 k-points): 20 s (bands at 61 k-points) and 21 s (bands at 115 k-points) on 16 vCPUs (AMD EPYC).", "Together these used 42 vCPU-minutes."]}}